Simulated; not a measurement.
{"formula": "CrHfSe4", "space_group": "P2/m", "property": "band gap", "method": {"name": "HSE06, without phonons or spin–orbit coupling", "program": "dft", "known_error": "In our tests HSE06 left no gap in two magnets that are measured to have one of about 1 eV or more."}, "notes": ["The calculation keeps the crystal's symmetry, so it could miss a gap that needs orbitals or charges to order, or atoms to pair.", "The remaining notes are on the crystal's structure and ground state.", "Without a U, r²SCAN+rVV10 can turn an insulating sulfide or selenide with moments into a metal, as r²SCAN did GaV₄S₈ in our tests, though most such metals had no gap in HSE06 either.", "r²SCAN+rVV10 can give a metal moments that are too large, or that the real one lacks, and can choose the wrong order."], "values": {"band_gap_eV": 0.0}, "structure": {"cell": {"a": 6.199, "b": 3.66, "c": 5.985, "beta": 90.05}, "sites": [["Cr", "1a", 0, 0, 0], ["Hf", "1e", 0.5, 0.5, 0], ["Se", "2m", 0.3242, 0, 0.2618], ["Se", "2n", 0.1493, 0.5, 0.7528]], "relaxed_in": "r²SCAN+rVV10", "starting_structure": "a calculated one from the Alexandria database"}, "ground_state": {"method": "r²SCAN+rVV10", "program": "dft", "energy_above_hull_meV_per_atom": 60, "band_gap_eV": 0.0, "band_gap_with_spin_orbit_eV": 0.0, "magnetic_order": "ferromagnetic"}, "notes_on_the_results": {"notes": ["Neither spin has a gap at the Fermi level in HSE06."]}, "run_times": {"this_property": ["HSE06 single point with band energies, 2 runs (6 atoms, 128 k-points, bands at 4 k-points, spin-polarised): 52 to 55 s each on 16 vCPUs (AMD EPYC).", "PBEsol+U single point, 6 runs (6 atoms, 16 k-points, spin-polarised): 6 to 8 s each on 4 vCPUs (AMD EPYC), summing to 42 s.", "PBEsol+U search for the lowest filling of the orbitals (6 atoms, 16 k-points, spin-polarised, light settings): 6 s on 4 vCPUs (AMD EPYC).", "Together these used 32 vCPU-minutes."]}}